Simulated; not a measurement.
{"formula": "YTaO4", "space_group": "P2/c", "property": "pair of antisites", "of": {"defect": "Ta and Y on each other's sites", "charge": 0}, "method": {"name": "r²SCAN supercell, relaxed in a fixed cell", "program": "dft", "known_error": "It wasn't checked against measurement; in seven tests a larger cell changed it by up to 0.34 eV, and may change it by more where the two atoms aren't neighbours or leave their sites."}, "notes": ["Two nearby atoms of unlike elements, from among Ta and Y, were exchanged in a supercell of 96 atoms that repeats every 10.9 Å, and all atoms were relaxed in the fixed cell.", "Only the neutral defect was calculated, though in a crystal with a gap a charged one may cost less.", "The values leave out spin–orbit coupling.", "The remaining notes are on the crystal's structure and ground state.", "In a wide-gap oxide of Ti, V, Nb, Ta, Mo or W, the gap in r²SCAN is typically 0 to 15% below the measured edge of absorption, by our tests."], "values": {"energy_to_exchange_two_nearby_atoms_eV": 2.64}, "structure": {"cell": {"a": 5.115, "b": 5.459, "c": 5.305, "beta": 96.47}, "sites": [["Y", "2e", 0, 0.2339, 0.25], ["Ta", "2f", 0.5, 0.6947, 0.25], ["O", "4g", 0.2513, 0.0841, 0.5994], ["O", "4g", 0.2683, 0.4367, 0.9925]], "relaxed_in": "r²SCAN", "starting_structure": "a measured one from the Crystallography Open Database"}, "ground_state": {"method": "r²SCAN", "program": "dft", "energy_above_hull_meV_per_atom": 0, "magnetic_order": "none"}, "notes_on_the_results": {"notes": ["The cheapest pair is Ta–Y (3.49 Å), whose exchange takes 2.64 eV.", "The mean distance to the atoms that were nearest to each site goes from 1.92 to 2.16 Å with Y on Ta's site and from 2.37 to 2.20 Å with Ta on Y's site. The distances that shorten by 0.4 Å or more, to under 3.6 Å, are 1 O–Ta from 2.28 to 1.86 Å, 1 O–O from 3.27 to 2.86 Å and 1 O–O from 3.76 to 3.13 Å.", "The crystal's gap in r²SCAN is 4.59 eV, and the swap leaves 2.0 empty states in it, about 4.1 eV above the valence band. Its filled levels lie up to about 0.3 eV above the valence band.", "A learned potential (PET-OMat) gave DFT its first guesses, and found no other low minimum by pushing the atoms around this pair, leaving aside any in which it goes back. Also relaxed: Ta–Y (3.90 Å), 0.22 eV higher; Ta–Y (3.59 Å), 0.56 eV higher."]}, "run_times": {"this_property": ["The learned potential PET-OMat, relaxations of a supercell with an antisite pair (96 atoms, 3 defect positions): 68 s on 16 vCPUs (Intel Xeon).", "r²SCAN relaxation in a fixed cell, 4 runs (96 atoms, 9 k-points): from 2.6 min (5 steps) to 7.7 min (6 steps) on 16 vCPUs (AMD EPYC), summing to 20 min.", "r²SCAN single point, 7 runs (96 atoms): from 48 s (16 k-points) to 5.7 min (9 k-points, spin-polarised) on 16 vCPUs, summing to 22 min.", "r²SCAN single point, 2 runs (12 atoms): 4 s (72 k-points) and 6 s (128 k-points) on 4 vCPUs (AMD EPYC).", "Together these used 11 vCPU-hours.", "Its runs, timed or not, include those on the perfect crystal."]}}